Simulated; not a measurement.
{"material": "amorphous Zn₇₁Hf₂₉ oxide", "family": "amorphous oxide semiconductors", "design": {"base": "Zn", "second": "Hf", "second_percent": 29, "third": null, "third_percent": 0, "fourth": null, "fourth_percent": 0}, "nominal_atomic_percent": {"Hf": 12.66, "O": 56.33, "Zn": 31.0}, "method": "One cell of this glass, which learned potentials quenched from the melt and DFT then relaxed. One cell's values scatter about the glass's. Springs kept the hot anions from pairing. So fast a quench leaves more disorder than a real glass has, and the composition may really crystallise or unmix. VASP then calculated the cells in r²SCAN+rVV10 at one k-point, without spin. A cell counts as relaxed if no force is over 0.15 eV/Å. A learned potential proposes how the ions follow a strain or a field, and directions in which it slides are pinned. That can leave one cell's modulus a fifth too high. The moduli are Voigt's averages, an upper bound. Neighbours are counted within 1.32 times the cation's usual distance to its three nearest anions, and their means are over the cations. The mean bond length averages each kind of bond's median. The formation energy is from the elements' crystals and molecules, whose runs had their own cutoff and k-meshes, with no correction. The electrons' responses are plain r²SCAN's. The spectrum is of independent electrons on a finer mesh, with the empty bands raised by HSE06's shift. Tauc's line is fitted where α is 30,000 to 200,000 per cm, and no gap is given where it ends well below the cells' lowest transitions. The index is at 633 nm, from ε∞ in a finite field, with that spectrum's dispersion.", "check_against_measurements": {"summary": "Against measurements on dense films and bulk glasses of oxides and oxynitrides, this method's mean error, and its root-mean-square error in a change, were: density 1% low and 5% (45 cases); Young's modulus 18% low and 21% (29 cases); index 1% high and 3% (34 cases); dielectric constant κ 3% low and 37% (76 cases); Tauc gap 13% low and 23% (31 cases, and 1 with no value). Over amorphous materials of all sorts, they were 1% high and 2% for 50 bond lengths, and 1% high and 13% for 53 coordination numbers. No formation energy or thermal conductivity was compared.", "properties": {"density": {"bar": "met", "least_change_taken_as_resolved": "12%"}, "Young's modulus": {"bar": "missed, with an error in a change of 21% (23% among films), against a bar of 11% and 64% for predicting no change", "least_change_taken_as_resolved": "26%"}, "refractive index": {"bar": "missed, with an error in a change of 4.1% among films, against a bar of 3.5% and 19% for predicting no change", "least_change_taken_as_resolved": "7%"}, "dielectric constant κ": {"bar": "missed, with an error in a change of 37% (45% among films), against a bar of 15% and 90% for predicting no change", "least_change_taken_as_resolved": "57%"}, "mean bond length": {"bar": "missed, with an error in a change of 2.7% among films, against a bar of 2% and 22% for predicting no change", "least_change_taken_as_resolved": "4%"}, "mean coordination number": {"bar": "missed, with an error in a change of 13% (15% among films), against a bar of 10% and 69% for predicting no change", "least_change_taken_as_resolved": "17%"}}}, "atoms_in_the_cell": {"Hf": 13, "O": 57, "Zn": 31}, "density_g_per_cm3": 7.044, "youngs_modulus_gpa": 109.963, "mean_coordination": 4.682, "mean_bond_length_angstrom": 2.02, "formation_energy_ev_per_atom": -2.349, "bulk_modulus_gpa": 105.996, "shear_modulus_gpa": 41.43, "failures": [], "structure_from_the_learned_potential": {"cubic_cell_side_angstrom": 10.777, "positions_angstrom": {"Hf": [[10.231, 6.894, 1.044], [5.268, 5.699, 3.816], [1.936, 2.846, 6.999], [8.766, 6.983, 7.469], [8.749, 0.517, 2.928], [8.123, 8.15, 3.901], [0.379, 3.293, 2.458], [7.181, 3.89, 8.715], [2.831, 6.26, 1.579], [6.759, 5.896, 1.174], [3.304, 0.788, 3.317], [6.645, 0.267, 5.879], [3.254, 10.722, 6.445]], "O": [[1.128, 7.299, 2.186], [4.824, 10.11, 10.191], [8.147, 7.174, 5.609], [6.383, 2.075, 9.096], [4.76, 3.783, 4.192], [2.517, 6.244, 7.65], [5.889, 7.485, 0.126], [4.774, 5.43, 1.647], [10.567, 0.298, 9.028], [9.568, 9.645, 3.945], [1.966, 9.941, 3.34], [1.717, 4.851, 2.737], [8.297, 7.104, 0.679], [9.861, 4.648, 1.504], [2.772, 5.075, 10.726], [2.931, 7.969, 0.435], [3.891, 8.801, 5.744], [6.642, 8.205, 7.865], [1.069, 7.366, 5.274], [3.627, 6.786, 3.444], [2.237, 2.347, 2.702], [7.404, 3.615, 6.662], [4.671, 0.524, 4.819], [8.93, 2.933, 9.267], [2.301, 10.764, 0.428], [5.307, 5.077, 8.787], [8.041, 1.645, 1.417], [9.957, 5.458, 6.987], [9.489, 6.822, 3.123], [4.129, 3.254, 7.031], [7.771, 10.196, 10.007], [10.682, 2.352, 6.544], [1.374, 3.766, 8.638], [5.246, 6.085, 5.795], [1.987, 4.322, 5.633], [10.204, 4.217, 4.209], [0.514, 2.636, 0.471], [6.72, 4.18, 0.125], [10.409, 1.574, 3.358], [0.031, 5.931, 10.178], [2.433, 9.298, 7.985], [2.423, 1.486, 5.201], [5.011, 1.479, 2.119], [2.702, 1.19, 7.926], [1.07, 10.269, 5.989], [8.167, 0.468, 7.004], [4.392, 9.708, 2.518], [6.612, 7.044, 3.013], [10.479, 8.877, 0.573], [7.352, 1.152, 4.139], [5.186, 0.124, 7.346], [3.895, 2.54, 10.264], [7.55, 9.659, 2.319], [9.933, 8.401, 8.161], [6.976, 4.52, 2.852], [6.685, 9.291, 4.994], [7.868, 5.842, 8.827]], "Zn": [[0.849, 0.905, 10.432], [2.482, 7.851, 6.645], [10.106, 4.073, 10.285], [6.227, 9.948, 8.781], [2.851, 3.726, 4.043], [0.542, 9.082, 4.515], [9.578, 9.493, 9.757], [6.49, 2.81, 1.979], [4.213, 0.897, 0.405], [5.686, 3.512, 5.843], [8.77, 4.949, 3.214], [7.408, 8.855, 0.561], [1.646, 5.736, 9.239], [0.558, 6.148, 3.829], [1.482, 9.229, 1.466], [5.98, 10.667, 3.0], [0.953, 5.714, 6.439], [4.561, 1.906, 8.473], [3.48, 8.622, 3.861], [4.664, 4.316, 10.523], [4.671, 8.768, 0.877], [0.406, 1.106, 5.081], [2.137, 3.223, 10.358], [6.081, 6.835, 9.064], [4.111, 5.235, 7.231], [2.97, 9.47, 9.765], [9.402, 3.845, 6.009], [9.472, 1.504, 7.903], [0.494, 9.743, 7.726], [7.739, 1.395, 10.309], [5.733, 7.959, 6.157]]}}, "structure_relaxed_by_dft": {"cubic_cell_side_angstrom": 10.742, "positions_angstrom": {"Hf": [[10.201, 6.893, 1.054], [5.262, 5.662, 3.791], [1.911, 2.833, 6.968], [8.707, 6.97, 7.467], [8.713, 0.523, 2.916], [8.096, 8.131, 3.884], [0.358, 3.286, 2.423], [7.136, 3.868, 8.677], [2.826, 6.243, 1.578], [6.768, 5.878, 1.164], [3.296, 0.803, 3.281], [6.627, 0.287, 5.873], [3.242, 10.684, 6.417]], "O": [[1.13, 7.287, 2.197], [4.837, 10.048, 10.163], [8.107, 7.156, 5.594], [6.351, 2.052, 9.067], [4.734, 3.749, 4.141], [2.519, 6.221, 7.625], [5.856, 7.437, 0.13], [4.772, 5.414, 1.638], [10.549, 0.294, 9.001], [9.536, 9.623, 3.933], [1.949, 9.933, 3.333], [1.701, 4.839, 2.709], [8.275, 7.123, 0.671], [9.811, 4.671, 1.481], [2.766, 5.049, 10.7], [2.91, 7.94, 0.421], [3.892, 8.779, 5.724], [6.649, 8.156, 7.838], [1.067, 7.331, 5.269], [3.618, 6.757, 3.432], [2.214, 2.345, 2.663], [7.37, 3.591, 6.625], [4.668, 0.534, 4.801], [8.893, 2.926, 9.225], [2.324, 10.741, 0.437], [5.284, 5.032, 8.761], [8.038, 1.643, 1.403], [9.887, 5.431, 6.976], [9.466, 6.803, 3.123], [4.109, 3.22, 6.979], [7.756, 10.169, 9.974], [10.642, 2.332, 6.504], [1.345, 3.765, 8.607], [5.238, 6.047, 5.771], [1.982, 4.325, 5.623], [10.18, 4.196, 4.193], [0.477, 2.636, 0.453], [6.704, 4.122, 0.154], [10.382, 1.565, 3.32], [0.034, 5.952, 10.139], [2.45, 9.269, 7.954], [2.418, 1.49, 5.164], [5.004, 1.469, 2.111], [2.67, 1.183, 7.903], [1.084, 10.232, 5.964], [8.144, 0.46, 7.011], [4.366, 9.682, 2.52], [6.596, 7.022, 2.988], [10.436, 8.901, 0.614], [7.342, 1.18, 4.15], [5.168, 0.117, 7.328], [3.876, 2.524, 10.235], [7.506, 9.635, 2.33], [9.911, 8.365, 8.134], [6.947, 4.508, 2.856], [6.67, 9.279, 4.974], [7.846, 5.801, 8.841]], "Zn": [[0.867, 0.902, 10.407], [2.489, 7.819, 6.624], [10.066, 4.094, 10.214], [6.231, 9.926, 8.741], [2.822, 3.712, 4.022], [0.538, 9.036, 4.494], [9.554, 9.462, 9.733], [6.464, 2.809, 1.929], [4.245, 0.884, 0.388], [5.657, 3.463, 5.787], [8.736, 4.942, 3.219], [7.352, 8.852, 0.564], [1.657, 5.741, 9.218], [0.564, 6.109, 3.836], [1.483, 9.22, 1.475], [5.948, 10.624, 3.067], [0.922, 5.694, 6.454], [4.528, 1.893, 8.444], [3.441, 8.592, 3.854], [4.655, 4.288, 10.523], [4.657, 8.723, 0.902], [0.41, 1.09, 5.035], [2.123, 3.214, 10.33], [6.043, 6.798, 9.038], [4.096, 5.195, 7.191], [2.975, 9.426, 9.736], [9.353, 3.817, 5.984], [9.462, 1.507, 7.887], [0.505, 9.708, 7.7], [7.73, 1.396, 10.27], [5.727, 7.921, 6.121]]}}, "run_times": ["melt and quench on the learned potential PET-MAD-S 1.6 (with VASP's single points, to correct its pressure), 6 runs (101 to 103 atoms): 2,305 to 3,873 s each on 16 vCPUs (AMD EPYC, Intel Xeon).", "r²SCAN+rVV10 relaxation in VASP, 6 runs (101 to 103 atoms): 985 to 2,259 s each on 16 vCPUs (AMD EPYC, Intel Xeon).", "r²SCAN response to a field in VASP, 4 runs (101 to 103 atoms): 1,067 to 3,096 s each on 16 vCPUs (AMD EPYC, Intel Xeon).", "r²SCAN+rVV10 force constants in VASP, 4 runs (101 to 103 atoms): 1,454 to 1,836 s each on 16 vCPUs (AMD EPYC).", "r²SCAN+rVV10 elastic constants in VASP, 6 runs (101 to 103 atoms): 2,121 to 2,955 s each on 16 vCPUs (AMD EPYC).", "HSE06 levels in VASP, 4 runs (101 to 103 atoms): 339 to 632 s each on 16 vCPUs (AMD EPYC, Intel Xeon).", "r²SCAN optical spectrum in VASP, 4 runs (101 to 103 atoms): 1,385 to 2,426 s each on 16 vCPUs (AMD EPYC, Intel Xeon)."]}